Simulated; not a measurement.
{"series": "On fluorides and fluorinated surfaces, SiI(CH₃)₃ hands one I to a metal atom, and leaves with one of the surface's halogen atoms", "what_changes": "the surface", "about": "These values are gathered from the members' own records, and the series may have further members that aren't given here. A pair of members is compared in the methods that have both. The methods disagree on it if two put it in opposite orders, each by more than any stated margin, and it's otherwise too close to tell if one is within that margin. Signs are counted likewise. A percentage is null where the mean size is within the margin. Agreement between methods doesn't show that they're right.", "quantities": [{"quantity": "the barrier from the lowest earlier minimum on the surface to the saddle, in eV", "methods_and_checks": ["A model of a step in thermal atomic layer etching. Materials and reagents are varied systematically, so this pair needn't be a known or workable etch. A star marks what is bound to the surface. Each gas is the one written molecule, though some would condense or form dimers, as those of Al and Ga do strongly. Plane-wave PAW DFT on slabs in the DFT code, with no zero-point terms. A learned potential proposed the structures, r²SCAN+rVV10 converged them, and any other method is a single point on those. This sort missed our check against the temperatures at which chlorosilanes begin to exchange Cl for F on fluoride powders, which tests only an order. Over 14 cases, the path's highest point over the free reagent in r²SCAN+rVV10 put 16 of 22 like pairs (73%) in the measured order, where the mark was 75% and chance gives 50%. No other reagent or sort of surface was tested. Si(CH₃)₄, which doesn't react, lay above SiCl₄ on 5 of the 5 fluorides that have both values, where the mark was 5 of 6. No single step's measured barrier was found. RPBE has no dispersion term, so can put a state that dispersion binds, as it does a large adsorbed molecule, far too high. The methods' agreement is therefore also counted without it. A search with twice the effort and another seed led DFT to a highest saddle or a product over 0.1 eV lower in 8 of 28 repeated cases (by up to 1.19 eV), and to another sort of outcome in 3. On bare oxides alone, it found a lower one in 4 of 7. "], "members": [{"member": "LiF(100)", "note": "F* + SiI(CH₃)₃ → I* + SiF(CH₃)₃. Si goes to a bridging F of the same Li atom. In r²SCAN+rVV10 this path's own products lie 0.3 eV above the saddle. Its path ends far above the lowest product."}, {"member": "fluorinated wurtzite ZnO(10-10), with 11.9 F per nm²", "note": "F* + SiI(CH₃)₃ → I* + SiF(CH₃)₃. Si goes to a bridging F of the same Zn atom. The path starts after a move of one of the surface's F, whose barrier is unknown. It's on the prepared surface, which can rebuild to a lower form. Its own record lists a doubt.", "r²SCAN+rVV10": 0.43, "HSE06-D3(BJ)": 0.38, "rev-vdW-DF2": 0.33, "RPBE": 0.36, "ωB97M-V": 0.4}, {"member": "α-AlF₃(01-12) with one added AlF₃ unit", "note": "F* + SiI(CH₃)₃ → I* + SiF(CH₃)₃. Si goes to a bridging F of the same Al atom. No path was converged up to one of its minima, so a higher saddle may lie there. Its own record lists a doubt. It counts from the gas bound at another site.", "r²SCAN+rVV10": 1.6, "HSE06-D3(BJ)": 1.65, "rev-vdW-DF2": 1.46, "RPBE": 1.71, "ωB97M-V": 1.57}], "agreement": {"margin": 0.03, "all methods but RPBE": {"on_each_member's_sign": {"agree": 2, "disagree": 0}, "on_each_pair's_order": {"agree": 1, "disagree": 0}}, "all methods": {"on_each_member's_sign": {"agree": 2, "disagree": 0}, "on_each_pair's_order": {"agree": 1, "disagree": 0}}, "HSE06-D3(BJ) against r²SCAN+rVV10": {"on_each_member's_sign": {"agree": 2, "disagree": 0}, "on_each_pair's_order": {"agree": 1, "disagree": 0}, "mean_difference": 0.0, "mean_absolute_difference_as_percent_of_the_mean_size": 4.9, "mean_absolute_difference_in_changes_between_members_as_percent_of_their_mean_size": 8.5}, "rev-vdW-DF2 against r²SCAN+rVV10": {"on_each_member's_sign": {"agree": 2, "disagree": 0}, "on_each_pair's_order": {"agree": 1, "disagree": 0}, "mean_difference": -0.12, "mean_absolute_difference_as_percent_of_the_mean_size": 11.8, "mean_absolute_difference_in_changes_between_members_as_percent_of_their_mean_size": 3.4}, "ωB97M-V against r²SCAN+rVV10": {"on_each_member's_sign": {"agree": 2, "disagree": 0}, "on_each_pair's_order": {"agree": 1, "disagree": 0}, "mean_difference": -0.03, "mean_absolute_difference_as_percent_of_the_mean_size": 3.0, "mean_absolute_difference_in_changes_between_members_as_percent_of_their_mean_size": 0.0}, "RPBE against r²SCAN+rVV10": {"on_each_member's_sign": {"agree": 2, "disagree": 0}, "on_each_pair's_order": {"agree": 1, "disagree": 0}, "mean_difference": 0.02, "mean_absolute_difference_as_percent_of_the_mean_size": 8.9, "mean_absolute_difference_in_changes_between_members_as_percent_of_their_mean_size": 15.4}}}, {"quantity": "the saddle's energy from the gas, in eV", "methods_and_checks": ["A model of a step in thermal atomic layer etching. Materials and reagents are varied systematically, so this pair needn't be a known or workable etch. A star marks what is bound to the surface. Each gas is the one written molecule, though some would condense or form dimers, as those of Al and Ga do strongly. Plane-wave PAW DFT on slabs in the DFT code, with no zero-point terms. A learned potential proposed the structures, r²SCAN+rVV10 converged them, and any other method is a single point on those. This sort missed our check against the temperatures at which chlorosilanes begin to exchange Cl for F on fluoride powders, which tests only an order. Over 14 cases, the path's highest point over the free reagent in r²SCAN+rVV10 put 16 of 22 like pairs (73%) in the measured order, where the mark was 75% and chance gives 50%. No other reagent or sort of surface was tested. Si(CH₃)₄, which doesn't react, lay above SiCl₄ on 5 of the 5 fluorides that have both values, where the mark was 5 of 6. No single step's measured barrier was found. RPBE has no dispersion term, so can put a state that dispersion binds, as it does a large adsorbed molecule, far too high. The methods' agreement is therefore also counted without it. A search with twice the effort and another seed led DFT to a highest saddle or a product over 0.1 eV lower in 8 of 28 repeated cases (by up to 1.19 eV), and to another sort of outcome in 3. On bare oxides alone, it found a lower one in 4 of 7. "], "members": [{"member": "LiF(100)", "note": "F* + SiI(CH₃)₃ → I* + SiF(CH₃)₃. Si goes to a bridging F of the same Li atom. In r²SCAN+rVV10 this path's own products lie 0.3 eV above the saddle. Its path ends far above the lowest product."}, {"member": "fluorinated wurtzite ZnO(10-10), with 11.9 F per nm²", "note": "F* + SiI(CH₃)₃ → I* + SiF(CH₃)₃. Si goes to a bridging F of the same Zn atom. The path starts after a move of one of the surface's F, whose barrier is unknown. It's on the prepared surface, which can rebuild to a lower form. Its own record lists a doubt.", "r²SCAN+rVV10": -0.41, "HSE06-D3(BJ)": -0.36, "rev-vdW-DF2": -0.2, "RPBE": 1.14, "ωB97M-V": -0.37}, {"member": "α-AlF₃(01-12) with one added AlF₃ unit", "note": "F* + SiI(CH₃)₃ → I* + SiF(CH₃)₃. Si goes to a bridging F of the same Al atom. No path was converged up to one of its minima, so a higher saddle may lie there. Its own record lists a doubt.", "r²SCAN+rVV10": 0.59, "HSE06-D3(BJ)": 0.59, "rev-vdW-DF2": 0.59, "RPBE": 1.74, "ωB97M-V": 0.56}], "agreement": {"margin": 0.03, "all methods but RPBE": {"on_each_member's_sign": {"agree": 2, "disagree": 0}, "on_each_pair's_order": {"agree": 1, "disagree": 0}}, "all methods": {"on_each_member's_sign": {"agree": 1, "disagree": 1}, "on_each_pair's_order": {"agree": 1, "disagree": 0}}, "HSE06-D3(BJ) against r²SCAN+rVV10": {"on_each_member's_sign": {"agree": 2, "disagree": 0}, "on_each_pair's_order": {"agree": 1, "disagree": 0}, "mean_difference": 0.025, "mean_absolute_difference_as_percent_of_the_mean_size": 5.0, "mean_absolute_difference_in_changes_between_members_as_percent_of_their_mean_size": 5.0}, "rev-vdW-DF2 against r²SCAN+rVV10": {"on_each_member's_sign": {"agree": 2, "disagree": 0}, "on_each_pair's_order": {"agree": 1, "disagree": 0}, "mean_difference": 0.105, "mean_absolute_difference_as_percent_of_the_mean_size": 21.0, "mean_absolute_difference_in_changes_between_members_as_percent_of_their_mean_size": 21.0}, "ωB97M-V against r²SCAN+rVV10": {"on_each_member's_sign": {"agree": 2, "disagree": 0}, "on_each_pair's_order": {"agree": 1, "disagree": 0}, "mean_difference": 0.005, "mean_absolute_difference_as_percent_of_the_mean_size": 7.0, "mean_absolute_difference_in_changes_between_members_as_percent_of_their_mean_size": 7.0}, "RPBE against r²SCAN+rVV10": {"on_each_member's_sign": {"agree": 1, "disagree": 1}, "on_each_pair's_order": {"agree": 1, "disagree": 0}, "mean_difference": 1.35, "mean_absolute_difference_as_percent_of_the_mean_size": 270.0, "mean_absolute_difference_in_changes_between_members_as_percent_of_their_mean_size": 40.0}}}, {"quantity": "the adsorption energy, in eV", "methods_and_checks": ["A model of a step in thermal atomic layer etching. Materials and reagents are varied systematically, so this pair needn't be a known or workable etch. A star marks what is bound to the surface. Each gas is the one written molecule, though some would condense or form dimers, as those of Al and Ga do strongly. Plane-wave PAW DFT on slabs in the DFT code, with no zero-point terms. A learned potential proposed the structures, r²SCAN+rVV10 converged them, and any other method is a single point on those. This sort missed our check against the temperatures at which chlorosilanes begin to exchange Cl for F on fluoride powders, which tests only an order. Over 14 cases, the path's highest point over the free reagent in r²SCAN+rVV10 put 16 of 22 like pairs (73%) in the measured order, where the mark was 75% and chance gives 50%. No other reagent or sort of surface was tested. Si(CH₃)₄, which doesn't react, lay above SiCl₄ on 5 of the 5 fluorides that have both values, where the mark was 5 of 6. No single step's measured barrier was found. RPBE has no dispersion term, so can put a state that dispersion binds, as it does a large adsorbed molecule, far too high. The methods' agreement is therefore also counted without it. A search with twice the effort and another seed led DFT to a highest saddle or a product over 0.1 eV lower in 8 of 28 repeated cases (by up to 1.19 eV), and to another sort of outcome in 3. On bare oxides alone, it found a lower one in 4 of 7. "], "members": [{"member": "LiF(100)", "note": "F* + SiI(CH₃)₃ → I* + SiF(CH₃)₃. Its own record lists a doubt.", "r²SCAN+rVV10": -0.36, "HSE06-D3(BJ)": -0.65, "rev-vdW-DF2": -0.27, "RPBE": 0.3, "ωB97M-V": -0.35}, {"member": "fluorinated wurtzite ZnO(10-10), with 11.9 F per nm²", "note": "F* + SiI(CH₃)₃ → I* + SiF(CH₃)₃. It's on the prepared surface, which can rebuild to a lower form. Its own record lists a doubt.", "r²SCAN+rVV10": -0.84, "HSE06-D3(BJ)": -0.73, "rev-vdW-DF2": -0.54, "RPBE": 0.78, "ωB97M-V": -0.77}, {"member": "α-AlF₃(01-12) with one added AlF₃ unit", "note": "F* + SiI(CH₃)₃ → I* + SiF(CH₃)₃. Its own record lists a doubt.", "r²SCAN+rVV10": -1.01, "HSE06-D3(BJ)": -1.05, "rev-vdW-DF2": -0.87, "RPBE": 0.03, "ωB97M-V": -1.01}], "agreement": {"margin": 0.03, "all methods but RPBE": {"on_each_member's_sign": {"agree": 3, "disagree": 0}, "on_each_pair's_order": {"agree": 3, "disagree": 0}}, "all methods": {"on_each_member's_sign": {"agree": 0, "disagree": 2, "too_close_to_tell": 1}, "on_each_pair's_order": {"agree": 2, "disagree": 1}}, "HSE06-D3(BJ) against r²SCAN+rVV10": {"on_each_member's_sign": {"agree": 3, "disagree": 0}, "on_each_pair's_order": {"agree": 3, "disagree": 0}, "mean_difference": -0.0733, "mean_absolute_difference_as_percent_of_the_mean_size": 19.9, "mean_absolute_difference_in_changes_between_members_as_percent_of_their_mean_size": 61.5}, "rev-vdW-DF2 against r²SCAN+rVV10": {"on_each_member's_sign": {"agree": 3, "disagree": 0}, "on_each_pair's_order": {"agree": 3, "disagree": 0}, "mean_difference": 0.177, "mean_absolute_difference_as_percent_of_the_mean_size": 24.0, "mean_absolute_difference_in_changes_between_members_as_percent_of_their_mean_size": 32.3}, "ωB97M-V against r²SCAN+rVV10": {"on_each_member's_sign": {"agree": 3, "disagree": 0}, "on_each_pair's_order": {"agree": 3, "disagree": 0}, "mean_difference": 0.0267, "mean_absolute_difference_as_percent_of_the_mean_size": 3.6, "mean_absolute_difference_in_changes_between_members_as_percent_of_their_mean_size": 10.8}, "RPBE against r²SCAN+rVV10": {"on_each_member's_sign": {"agree": 0, "disagree": 2, "too_close_to_tell": 1}, "on_each_pair's_order": {"agree": 2, "disagree": 1}, "mean_difference": 1.11, "mean_absolute_difference_as_percent_of_the_mean_size": 150.2, "mean_absolute_difference_in_changes_between_members_as_percent_of_their_mean_size": 147.7}}}, {"quantity": "the reaction energy, in eV", "methods_and_checks": ["A model of a step in thermal atomic layer etching. Materials and reagents are varied systematically, so this pair needn't be a known or workable etch. A star marks what is bound to the surface. Each gas is the one written molecule, though some would condense or form dimers, as those of Al and Ga do strongly. Plane-wave PAW DFT on slabs in the DFT code, with no zero-point terms. A learned potential proposed the structures, r²SCAN+rVV10 converged them, and any other method is a single point on those. This sort missed our check against the temperatures at which chlorosilanes begin to exchange Cl for F on fluoride powders, which tests only an order. Over 14 cases, the path's highest point over the free reagent in r²SCAN+rVV10 put 16 of 22 like pairs (73%) in the measured order, where the mark was 75% and chance gives 50%. No other reagent or sort of surface was tested. Si(CH₃)₄, which doesn't react, lay above SiCl₄ on 5 of the 5 fluorides that have both values, where the mark was 5 of 6. No single step's measured barrier was found. RPBE has no dispersion term, so can put a state that dispersion binds, as it does a large adsorbed molecule, far too high. The methods' agreement is therefore also counted without it. A search with twice the effort and another seed led DFT to a highest saddle or a product over 0.1 eV lower in 8 of 28 repeated cases (by up to 1.19 eV), and to another sort of outcome in 3. On bare oxides alone, it found a lower one in 4 of 7. "], "members": [{"member": "LiF(100)", "note": "F* + SiI(CH₃)₃ → I* + SiF(CH₃)₃. The surface after is in the lowest form that was found with the ligand on that atom, and not the path's own. Its own record lists a doubt.", "r²SCAN+rVV10": -0.05, "rev-vdW-DF2": 0.08, "RPBE": 0.17, "HSE06-D3(BJ)": -0.26, "ωB97M-V": -0.11}, {"member": "fluorinated wurtzite ZnO(10-10), with 11.9 F per nm²", "note": "F* + SiI(CH₃)₃ → I* + SiF(CH₃)₃. It's on the prepared surface, which can rebuild to a lower form. The surface after is in the lowest form that was found with the ligand on that atom, and not the path's own. r²SCAN+rVV10 chose that product, and in RPBE the path's own is lower. Its own record lists a doubt.", "r²SCAN+rVV10": -1.42, "rev-vdW-DF2": -1.33, "RPBE": -0.99, "HSE06-D3(BJ)": -1.49, "ωB97M-V": -1.39}, {"member": "α-AlF₃(01-12) with one added AlF₃ unit", "note": "F* + SiI(CH₃)₃ → I* + SiF(CH₃)₃. The surface after is in the lowest form that was found with the ligand on that atom, and not the path's own. Its own record lists a doubt.", "r²SCAN+rVV10": -0.03, "rev-vdW-DF2": 0.0, "RPBE": 0.01, "HSE06-D3(BJ)": -0.04, "ωB97M-V": -0.06}], "agreement": {"margin": 0.03, "all methods but RPBE": {"on_each_member's_sign": {"agree": 1, "disagree": 1, "too_close_to_tell": 1}, "on_each_pair's_order": {"agree": 2, "disagree": 1}}, "all methods": {"on_each_member's_sign": {"agree": 1, "disagree": 1, "too_close_to_tell": 1}, "on_each_pair's_order": {"agree": 2, "disagree": 1}}, "rev-vdW-DF2 against r²SCAN+rVV10": {"on_each_member's_sign": {"agree": 1, "disagree": 1, "too_close_to_tell": 1}, "on_each_pair's_order": {"agree": 2, "disagree": 0, "too_close_to_tell": 1}, "mean_difference": 0.0833, "mean_absolute_difference_as_percent_of_the_mean_size": 16.7, "mean_absolute_difference_in_changes_between_members_as_percent_of_their_mean_size": 7.2}, "HSE06-D3(BJ) against r²SCAN+rVV10": {"on_each_member's_sign": {"agree": 2, "disagree": 0, "too_close_to_tell": 1}, "on_each_pair's_order": {"agree": 2, "disagree": 0, "too_close_to_tell": 1}, "mean_difference": -0.0967, "mean_absolute_difference_as_percent_of_the_mean_size": 19.3, "mean_absolute_difference_in_changes_between_members_as_percent_of_their_mean_size": 14.4}, "ωB97M-V against r²SCAN+rVV10": {"on_each_member's_sign": {"agree": 2, "disagree": 0, "too_close_to_tell": 1}, "on_each_pair's_order": {"agree": 2, "disagree": 0, "too_close_to_tell": 1}, "mean_difference": -0.02, "mean_absolute_difference_as_percent_of_the_mean_size": 8.0, "mean_absolute_difference_in_changes_between_members_as_percent_of_their_mean_size": 6.5}, "RPBE against r²SCAN+rVV10": {"on_each_member's_sign": {"agree": 1, "disagree": 1, "too_close_to_tell": 1}, "on_each_pair's_order": {"agree": 2, "disagree": 0, "too_close_to_tell": 1}, "mean_difference": 0.23, "mean_absolute_difference_as_percent_of_the_mean_size": 46.0, "mean_absolute_difference_in_changes_between_members_as_percent_of_their_mean_size": 28.1}}}]}